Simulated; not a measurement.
{"formula": "CuFeCrS4", "space_group": "P4_122", "property": "magnetic moments under pressure", "method": {"name": "r²SCAN, from cells of slightly less and more volume with the shape and atoms relaxed, at 0 K", "program": "dft", "known_error": "In our tests of r²SCAN on three strongly magnetic metals, the net moment's fall with pressure was within 12% of the measured one in two of them, but three times too small in YFe₂, and in 29 crystals whose d ln m/d ln V was 1 or more, another meta-GGA found no magnetic order in half, and typically differed by a factor of two in the rest."}, "notes": ["The remaining notes are on the crystal's structure and ground state.", "r²SCAN can give a metal moments that are too large, or that the real one lacks, and can choose the wrong order."], "caution": "The crystal's structure or ground state is in some doubt; see the notes after the results.", "structure": {"cell": {"a": 6.877, "c": 9.713}, "sites": [["Cu", "4c", 0.2441, 0.2441, 0.375], ["Fe", "4a", 0, 0.2523, 0], ["Cr", "4b", 0.5, 0.2504, 0], ["S", "8d", 0.0177, 0.2427, 0.7621], ["S", "8d", 0.2436, 0.4839, 0.9958]], "relaxed_in": "r²SCAN", "starting_structure": "a calculated one from the Open Quantum Materials Database"}, "values": {"log_moment_slope_with_log_volume": 1.1, "hydrostatic_bulk_modulus_GPa": 95.1}, "ground_state": {"method": "r²SCAN", "program": "dft", "energy_above_hull_meV_per_atom": 42, "magnetic_order": "antiferromagnetic"}, "notes_on_the_results": {"notes": ["With 2% less and more volume (steps of 0.02 in ln V), and the shape and atoms relaxed, in the same magnetic order, the pressure changes by +1.98 and −1.82 GPa, which is a bulk modulus of 95.1 GPa. Each 1% of volume changes a by 0.33% and c by 0.34%.", "The integral of the spin density's size, which is 0.80 μB per atom, changes by −2.22% when squeezed and by +2.16% when stretched, so d ln m/d ln V is 1.10.", "The remaining notes are on the crystal's structure and ground state.", "In its magnetic order, a distortion shifts atoms by up to 0.03 Å, which is averaged out in the structure that is given.", "The ground state's bands, in r²SCAN, touch or overlap only slightly, and that functional can close a real gap."]}, "run_times": {"this_property": ["r²SCAN relaxation in a fixed cell, 6 runs (28 atoms, 192 k-points, spin-polarised): from 3.4 min (3 steps) to 14 min (4 steps) on 16 vCPUs, summing to 50 min."]}}